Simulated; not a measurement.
{"formula": "PtAuAl4", "space_group": "P4/mmm", "property": "Bader charges", "method": {"name": "r²SCAN, with Bader's analysis of the density", "program": "our DFT code", "known_error": "In our tests on over 100 crystals, our DFT code's and VASP's mean charges of an element differed by 0.01 e in the median, and by about 0.3 e at most, in perchlorates, where our DFT code's match a calculation with all the electrons."}, "notes": ["A Bader charge is not an oxidation state: in a salt it's usually smaller, and in an alloy it also counts how the atoms share the space.", "Our own script averages the atoms' charges, and gives any maximum of the density on a bond between two like atoms of a non-metal or metalloid to those atoms.", "Electrons between the atoms, as in an electride, count as an atom's unless the density has a maximum there.", "The values leave out spin–orbit coupling."], "structure": {"cell": {"a": 4.2, "c": 6.004}, "sites": [["Pt", "1a", 0, 0, 0], ["Au", "1d", 0.5, 0.5, 0.5], ["Al", "4i", 0, 0.5, 0.2407]], "relaxed_in": "r²SCAN", "starting_structure": "a calculated one from the Alexandria database"}, "values": {"mean_charges_e": {"Pt": -4.2, "Au": -3.45, "Al": 1.91}, "mean_basin_volumes_Å3": {"Pt": 39.0, "Au": 37.2, "Al": 7.4}}, "ground_state": {"method": "r²SCAN", "program": "our DFT code", "energy_above_hull_meV_per_atom": 0, "magnetic_order": "none"}, "run_times": {"this_property": ["Our DFT code, r²SCAN single point with Bader charges (6 atoms, 810 k-points): 10 s on 4 vCPUs (AMD EPYC)."]}}